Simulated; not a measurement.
{"formula": "Rb2MgTlSb2", "space_group": "Ibam", "property": "optical response and colour of a metal", "method": {"name": "r²SCAN+rVV10", "program": "dft", "known_error": "In our tests on 21 metals, its reflectance near 633 nm missed the measured one by 4 percentage points in the median, but by 19 to 28 in copper, TiN and AuAl₂, and in an earlier test by 38 in VN."}, "notes": ["The spectrum is that of independent particles, without local fields or spin–orbit coupling. The free electrons' damping isn't calculated, but taken as 0.1 eV. The transitions between bands are smeared by 0.1 eV, and their lifetimes, which would smooth peaks and dips, are left out.", "A reflectance is a flat surface's at normal incidence, and the colour is that of its mirror reflection in daylight. They and ε are means over polarisations. The film is free-standing and has that mean ε, and the sunlight is AM1.5G. The sphere is far smaller than the wavelength, and a value for a range is a mean over photon energy. The dip is the lowest clear local minimum from 390 to 750 nm, and its place is only rough.", "The lowest plasmon is taken as the first energy at which ε₁ rises through zero with an ε₂ under 2, or under 5 if that zero is sharp. The strongest peak of energy loss can lie far higher. Over 8 eV ε₁ often grazes zero, so the plasmon can be many eV wide, and another zero could have counted. Its energy hasn't been tested against measurement."], "structure": {"cell": {"a": 7.196, "b": 16.639, "c": 7.157}, "sites": [["Rb", "8j", 0.2298, 0.3286, 0], ["Mg", "4a", 0, 0, 0.25], ["Tl", "4b", 0.5, 0, 0.25], ["Sb", "8j", 0.2251, 0.1002, 0]], "relaxed_in": "r²SCAN+rVV10", "starting_structure": "a calculated one from the Alexandria database"}, "values": {"unscreened_plasma_energy_of_free_electrons_eV": 2.15, "least_unscreened_plasma_energy_over_polarisations_eV": 0.1, "polarisation_of_plasmon_and_onset": "along c", "lowest_plasmon_eV": 10.19, "interband_onset_eV": 0.74, "reflectance_percent": {"450 nm": 37, "550 nm": 37, "633 nm": 31, "650 nm": 30}, "permittivity_at_633_nm": {"ε1": 12, "ε2": 4.4}, "dip_in_reflectance": {"wavelength_nm": 740, "reflectance_percent": 25}, "interband_ε2": {"0.5 eV": 0.08, "0.75 eV": 0.67, "1 eV": 2.3, "1.25 eV": 7.6, "1.5 eV": 5.8, "2 eV": 5.2, "3 eV": 11, "5 eV": 5.8}, "colour_CIELAB": {"L*": 66, "a*": -2, "b*": -1, "C*": 2}, "sunlight_absorbed_by_an_opaque_piece_percent": 67, "daylight_through_a_10_nm_film_percent": 41, "width_of_hyperbolic_range_eV": 0.42, "absorption_of_a_small_sphere_in_water_um2_per_um3": {"400 to 700 nm": 9.3, "700 to 1350 nm": 5.0}, "mean_interband_ε2_from_800_to_2500_nm": 3.6}, "ground_state": {"method": "r²SCAN+rVV10", "program": "dft", "energy_above_hull_meV_per_atom": 30, "magnetic_order": "none"}, "notes_on_the_results": {"notes": ["The free electrons' plasma energy is 2.15 eV (2.2 along a, 0.1 along b and 3.0 along c). The plasmon is given for light polarised along c, where the crystal conducts best. That polarisation's ε₁ first rises through zero at 0.80 eV, but with an ε₂ of 3.4 that is too damped to count as a plasmon. With such a loss a zero counts only if its width is under a fifth of its energy, and this one's width is 0.18 eV, which depends on the assumed damping. The lowest zero that is sharp, or has little loss, is the plasmon at 10.19 eV. By axis, the lowest plasmons are: 0.59 eV along a, none under 8 eV along b and none under 8 eV (a zero at 0.80 eV is too damped) along c.", "Up to 8 eV, the mean ε₂ of the transitions between bands has local peaks of 9.1 at 1.4 eV, 10 at 2.3 eV and 13 at 3.6 eV. For light polarised along c, the ε₂ of the transitions between bands first reaches 1 at 0.74 eV. A clear window, in which it stays under 1 just above the plasmon, is looked for only where the plasmon lies under 5 eV.", "At 633 nm, by axis, ε is 17 + 5.4i along a, 8.5 + 3.1i along b and 9.0 + 4.9i along c. Depending on the polarisation, it reflects 39% along a, 26% along b and 29% along c, a contrast of 13 points.", "Between 0.5 and 5 eV, a small sphere of it in water absorbs with its most prominent peak at 0.73 eV, where its cross-section for each volume is 8.5 μm² per μm³ and ε is −3.2 + 3.2i for the polarisation that absorbs most. By 5 eV that cross-section has risen further, to 91. The sphere's plasmon needs ε₁ near −3.5 and a small ε₂.", "From 0.3 eV, the lowest energy that is looked at, to 0.72 eV the crystal is hyperbolic: ε₁ is negative for one polarisation and positive for another, and in both larger in size than ε₂. The loss matters least at 0.48 eV, where ε is −6.8 + 4.1i along a, 9.6 + 0.19i along b and −26 + 7.9i along c. Its upper end is set by the negative ε₁, and just beyond it ε is −3.2 + 3.2i along c."]}, "run_times": {"this_property": ["r²SCAN+rVV10 single point with independent-particle optics (12 atoms, 147 k-points, 185 bands, k·p interpolation between the k-points): 79 s on 16 vCPUs (Intel Xeon)."]}}